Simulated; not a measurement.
{"formula": "V3NiAl", "space_group": "P2_1/m", "property": "relaxed structure and formation energy", "method": {"name": "r²SCAN", "program": "dft", "known_error": "On magnetic metals in our tests, it missed measured formation enthalpies by 0.08 eV per atom and volumes by 2% on average. Its competing phases and elements may have used any of our builds. Put on one zero, their energies agreed within 0.13 meV per atom in nine of ten, but about one magnetic run in fifty ended in another state."}, "notes": ["A learned potential took the relaxation's first steps, and DFT finished it. No distortion of lower symmetry was looked for, except any that an order of spins or orbitals brings, so the crystal may be unstable against one.", "The hull is built from a list of measured and predicted phases of these elements, in the same method. Most of those were relaxed by a learned potential and then loosely by DFT, which in a few left the potential's cell as it was.", "In our tests the cohesive energies of 22 transition metals missed by 0.4 eV per atom on average, and a compound carries its elements' errors in proportion.", "The states at the Fermi level are averaged over about 0.1 eV.", "A label such as V1 counts that element's sites, in the structure's order.", "The formation energy is relative to bcc V, ferromagnetic fcc Ni and fcc Al.", "Our list of phases has no other structure of this formula, so none was compared.", "r²SCAN can give a metal moments that are too large, or that the real one lacks, and can choose the wrong order."], "structure": {"cell": {"a": 5.008, "b": 4.135, "c": 6.471, "beta": 103.56}, "sites": [["V", "2e", 0.0549, 0.25, 0.3464], ["V", "2e", 0.6587, 0.25, 0.5456], ["V", "2e", 0.8455, 0.25, 0.9555], ["Ni", "2e", 0.4501, 0.25, 0.1536], ["Al", "2e", 0.2682, 0.25, 0.765]], "relaxed_in": "r²SCAN", "before_relaxation": {"source": "a calculated one from the Alexandria database", "space_group": "P2_1/m", "cell": {"a": 5.036, "b": 4.145, "c": 6.433, "beta": 103.64}, "sites": [["V", "2e", 0.0537, 0.25, 0.3424], ["V", "2e", 0.6627, 0.25, 0.547], ["V", "2e", 0.8409, 0.25, 0.9549], ["Ni", "2e", 0.4453, 0.25, 0.1508], ["Al", "2e", 0.2616, 0.25, 0.7582]]}}, "values": {"formation_energy_eV_per_atom": -0.26, "energy_above_hull_meV_per_atom": 54, "cohesive_energy_eV_per_atom": 4.71, "band_gap_eV": 0.0, "states_at_fermi_level_per_eV_per_atom": 0.49, "unenhanced_sommerfeld_coefficient_mJ_per_K2_per_mol_of_atoms": 1.15, "density_g_per_cm3": 6.08, "volume_Å3_per_atom": 13.03, "magnetic_order": "antiferromagnetic", "kind_of_order_is_decided_in_this_method": true, "net_moment_μB_per_formula_unit": 0.0, "dimensions_of_bonding": 3, "is_polar": false, "nearest_neighbours_Å": {"Ni–Al": 2.47, "V–V": 2.5, "V–Ni": 2.51}, "neighbours": {"V1": "9 V (4 at 2.50 to 2.61 and 5 at 2.97 to 3.01 Å), 2 Ni at 2.58 and 2.99 Å and 3 Al (2 at 2.62 and 1 at 2.67 Å)", "V2": "3 Ni (1 at 2.51 and 2 at 2.98 Å), 7 V (6 at 2.52 to 2.61 and 1 at 3.00 Å) and 4 Al (1 at 2.67, 2 at 2.97 and 1 at 3.05 Å)", "V3": "6 V (4 at 2.50 to 2.60 and 2 at 2.97 Å), 4 Ni (2 at 2.54, 1 at 2.60 and 1 at 3.00 Å) and 4 Al (1 at 2.69, 1 at 2.86 and 2 at 2.89 Å)", "Ni": "3 Al (1 at 2.47 and 2 at 2.49 Å), 9 V (5 at 2.51 to 2.60 and 4 at 2.98 to 3.00 Å) and 2 Ni at 2.99 Å", "Al": "3 Ni (1 at 2.47 and 2 at 2.49 Å) and 11 V at 2.62 to 3.05 Å"}, "shortest_distances_of_other_pairs_Å": {"Al–Al": 3.95}, "lowest_mixture_of_other_formulas": [{"formula": "V3Al", "space_group": "Fm-3m", "share_of_atoms": 0.4, "formation_energy_eV_per_atom": -0.278, "structure_is_from": "our own calculations"}, {"formula": "V3Ni", "space_group": "Pm-3n", "share_of_atoms": 0.4, "formation_energy_eV_per_atom": -0.17, "structure_is_from": "the Materials Project"}, {"formula": "NiAl", "space_group": "Pm-3m", "share_of_atoms": 0.2, "formation_energy_eV_per_atom": -0.676, "structure_is_from": "the Materials Project"}], "energy_above_that_mixture_meV_per_atom": 54}, "run_times": {"relaxation_and_ground_state": ["The learned potential PET-OMat, first guess at the structure, which DFT may not use (10 atoms): 10 s on 4 vCPUs (AMD EPYC).", "r²SCAN single point (10 atoms, 72 k-points, spin-polarised): 3.0 min on 4 vCPUs (AMD EPYC).", "r²SCAN relaxation, 2 runs (spin-polarised, 6 steps): 24 s (20 atoms, 144 k-points) and 26 s (10 atoms, 288 k-points) on 16 vCPUs (AMD EPYC).", "r²SCAN single point (10 atoms, 240 k-points, light settings): 13 s on 4 vCPUs (AMD EPYC).", "r²SCAN single point, 44 runs (spin-polarised): from 9 s (20 atoms, 120 k-points, light settings) to 50 s (10 atoms, 240 k-points, light settings) on 16 vCPUs (AMD EPYC), summing to 14 min.", "r²SCAN single point with band energies (20 atoms, 320 k-points, bands at 253 k-points, spin-polarised): 59 s on 16 vCPUs (AMD EPYC).", "Together these used 4.4 vCPU-hours."]}}